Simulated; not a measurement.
{"formula": "Ce2USe5", "space_group": "Pnma", "property": "band gap", "method": {"name": "HSE06, without phonons or spin–orbit coupling", "program": "dft", "known_error": "We have no test on such magnets, and in our tests on four magnetic dioxides of actinides HSE06 missed the measured gap by 0.3 eV on average."}, "notes": ["HSE06 with spin–orbit coupling isn't set up here for magnets.", "Spin–orbit coupling, which is left out, splits a partly filled f shell, and may change this gap markedly.", "The remaining notes are on the crystal's structure and ground state.", "r²SCAN leaves the 4f electron of trivalent Ce at the Fermi level, which can make an insulator a metal. A partly filled 4f shell has several states in r²SCAN, and a calculation can end in one that is up to 0.1 eV per atom above the lowest.", "A partly filled 5f shell has several states in r²SCAN, and a calculation can end in one that is up to 0.1 eV per atom above the lowest, with another gap and another ranking of the magnetic orders.", "The ground state's moments on uranium are the spins alone, without the orbital moments that spin–orbit coupling brings. The real moments on uranium, and their order, may be quite different, or they may vanish.", "r²SCAN puts the filled 5f levels of uranium too high and the empty ones too low, so the real gap may be much wider than r²SCAN's.", "r²SCAN+rVV10 can choose the wrong magnetic order, or give one to a crystal that really has none."], "caution": "The crystal's structure or ground state is in some doubt; see the notes after the results.", "structure": {"cell": {"a": 12.348, "b": 8.518, "c": 7.867}, "sites": [["Ce", "8d", 0.1772, -0.0008, 0.0243], ["U", "4c", 0.4893, 0.25, 0.0761], ["Se", "4c", 0.2152, 0.25, 0.3042], ["Se", "4c", 0.3139, 0.25, 0.8333], ["Se", "4c", 0.4985, 0.25, 0.4588], ["Se", "8d", 0.0934, 0.0441, 0.6654]], "relaxed_in": "r²SCAN+rVV10", "starting_structure": "a calculated one from the Materials Project"}, "values": {"band_gap_eV": 1.33, "gap_type": "direct", "valence_top_at": "Γ", "conduction_bottom_at": "Γ", "least_direct_gap_eV": 1.33, "band_gap_with_spin_orbit_eV": null}, "ground_state": {"method": "r²SCAN+rVV10", "program": "dft", "energy_above_hull_meV_per_atom": 0, "band_gap_eV": 0.21, "magnetic_order": "ferromagnetic", "kind_of_order_is_decided_in_this_method": false}, "notes_on_the_results": {"notes": ["Both edges belong to the majority spin.", "The remaining notes are on the crystal's structure and ground state.", "The magnetic order is undecided, since the runs disagree on how the lowest states rank.", "The magnetic order is in doubt, since the runs that ranked the orders may have filled the orbitals differently."]}, "run_times": {"this_property": ["HSE06 single point with band energies, 2 runs (32 atoms, 8 k-points, bands at 4 k-points, spin-polarised): 51 to 72 min each on 32 vCPUs.", "PBEsol+U single point, with its SCF unconverged, 2 runs (32 atoms, 4 k-points, spin-polarised): 5.7 to 8.2 min each on 4 vCPUs (AMD EPYC).", "PBEsol+U single point (32 atoms, 4 k-points, spin-polarised): 18 min on 16 vCPUs (AMD EPYC).", "PBEsol+U single point (32 atoms, 4 k-points, spin-polarised): 89 s on 4 vCPUs (AMD EPYC).", "PBEsol+U search for the lowest filling of the orbitals (32 atoms, 4 k-points, spin-polarised, light settings): 15 min on 16 vCPUs (AMD EPYC).", "Together these used 75 vCPU-hours."]}}